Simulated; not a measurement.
{"formula": "Ag2InAsSe4", "space_group": "P1", "property": "effective masses", "method": {"name": "r²SCAN+rVV10 without spin–orbit coupling or phonons, as the bare bands' conductivity masses, averaged over each edge's carriers at 300 K", "program": "The DFT code and BoltzTraP2 26.3.1"}, "notes": ["A carrier's mass is the harmonic mean over directions.", "The distance to the next band is the least at one k-point, among the states within 0.1 eV of the edge.", "Spin–orbit coupling on its heavy atoms can change the masses markedly.", "Coordinates of k are in the reciprocal axes of the conventional cell.", "The remaining notes are on the crystal's structure and ground state.", "r²SCAN+rVV10 puts Cu's and Ag's filled d levels too high, so such a compound's gap is typically 0.6 to 1.1 eV too narrow, and can close."], "caution": "Some of these results are doubtful; see the notes after them.", "values": {"electron_mass_mₑ": 0.39, "electron_masses_by_direction_mₑ": {"at 9° from c": 0.33, "at 12° from the normal to the bc plane": 0.39, "at 18° from the normal to the ac plane": 0.46}, "electron_density_of_states_mass_mₑ": 0.61, "effective_density_of_conduction_states_at_300_K_per_cm3": 1.2e+19, "conduction_bottom_at": "near k = (0.18, 0.26, 0.51)", "distance_to_the_next_conduction_band_eV": 1.37, "hole_mass_mₑ": 0.52, "hole_masses_by_direction_mₑ": {"at 4° from a": 0.26, "at 13° from the normal to the ab plane": 0.87, "at 5° from the normal to the ac plane": 1.4}, "hole_density_of_states_mass_mₑ": 0.67, "effective_density_of_valence_states_at_300_K_per_cm3": 1.4e+19, "valence_top_at": "zone-boundary point k = (0, 0.5, 0.5)", "distance_to_the_next_valence_band_eV": 0.39}, "structure": {"cell": {"a": 4.176, "b": 6.867, "c": 6.779, "alpha": 81.27, "beta": 71.57, "gamma": 91.04}, "sites": [["Ag", "1a", 0, 0, 0], ["Ag", "1a", 0.2463, 0.7743, 0.5511], ["In", "1a", 0.5165, 0.4987, 0.0401], ["As", "1a", 0.7974, 0.2607, 0.5124], ["Se", "1a", 0.2799, 0.127, 0.2704], ["Se", "1a", 0.6077, 0.8485, 0.8089], ["Se", "1a", 0.8698, 0.5923, 0.2908], ["Se", "1a", 1.0568, 0.3693, 0.7579]], "relaxed_in": "r²SCAN+rVV10", "starting_structure": "a calculated one from the Alexandria database"}, "ground_state": {"method": "r²SCAN+rVV10", "program": "dft", "energy_above_hull_meV_per_atom": 39, "magnetic_order": "none"}, "notes_on_the_results": {"notes": ["The gap of these bands, 0.30 eV, is well under HSE06's with spin–orbit coupling, 0.72, so a light band's mass is probably too light.", "The remaining notes are on the crystal's structure and ground state.", "The crystal's relaxation moved far from the starting structure."], "on_the_method": {"known_error": "These bands' gap is far from HSE06's, which our tests don't cover, and a light band's mass can then be off by a factor of two or more."}}, "run_times": {"this_property": ["r²SCAN+rVV10 single point with band energies, 5 runs (8 atoms, 128 k-points): from 15 s (bands at 294 k-points) to 24 s (bands at 320 k-points) on 16 vCPUs (AMD EPYC), summing to 97 s.", "r²SCAN+rVV10 single point with band energies (8 atoms, 128 k-points, bands at 1 k-point): 23 s on 4 vCPUs (AMD EPYC).", "BoltzTraP2, band interpolation and Boltzmann transport (8 atoms, 3 bands, 656 irreducible k-points): 10 s on 4 vCPUs (AMD EPYC).", "Together these used 28 vCPU-minutes."]}}